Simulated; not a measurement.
{"formula": "Si2BP", "space_group": "I-42d", "property": "elastic stiffness", "method": {"name": "r²SCAN, from the stresses under strains of about 1% with the atoms relaxed, at 0 K", "program": "dft", "known_error": "In our tests of r²SCAN on semiconductors and insulators without moments, the bulk modulus was typically 6% from the measured one (167 crystals), and the shear modulus 4%, mostly too high (57)."}, "notes": ["The constants are the independent ones, in Voigt's notation, with x along a and y in the plane of a and b.", "The first three moduli are a polycrystal's, as Hill's means of Reuss's and Voigt's bounds, and they give the sound speeds and the Debye temperature. The hydrostatic bulk modulus is a single crystal's, in the limit of zero pressure. The minimum conductivity is Cahill's estimate of what vibrations alone would carry in the same solid fully disordered, at high temperature, and isn't the crystal's.", "An elastically stable crystal can still have unstable vibrations."], "structure": {"cell": {"a": 4.966, "c": 9.861}, "sites": [["Si", "8d", 0.2011, 0.25, 0.125], ["B", "4a", 0, 0, 0], ["P", "4b", 0, 0, 0.5]], "relaxed_in": "r²SCAN", "starting_structure": "a calculated one from the Alexandria database"}, "values": {"bulk_modulus_GPa": 126, "shear_modulus_GPa": 106, "young_modulus_GPa": 247, "poisson_ratio": 0.17, "elastically_stable": true, "elastic_constants_GPa": {"C11": 235, "C12": 71.5, "C13": 70.9, "C33": 233, "C44": 125, "C66": 126}, "density_g_per_cm3": 2.67, "hydrostatic_bulk_modulus_GPa": 126, "bulk_modulus_bounds_GPa": [126, 126], "shear_modulus_bounds_GPa": [103, 108], "universal_anisotropy_index": 0.23, "bulk_over_shear_modulus": 1.19, "young_moduli_along_x_y_z_GPa": [202, 202, 200], "linear_compressibilities_along_x_y_z_per_TPa": [2.64, 2.64, 2.69], "longitudinal_sound_speed_km_per_s": 9.98, "transverse_sound_speed_km_per_s": 6.28, "mean_sound_speed_km_per_s": 6.92, "debye_temperature_K": 831, "minimum_lattice_thermal_conductivity_W_per_m_K": 2.0}, "ground_state": {"method": "r²SCAN", "program": "dft", "energy_above_hull_meV_per_atom": 38, "magnetic_order": "none"}, "notes_on_the_results": {"notes": ["The remaining notes are on the crystal's structure and ground state.", "At its size, the gap in r²SCAN is typically 20 to 40% too narrow, by our tests, and can be under half the real one."]}, "run_times": {"this_property": ["r²SCAN relaxation in a fixed cell for the elastic constants, 2 runs (8 atoms, 432 k-points, 4 steps): 7 to 8 s each on 16 vCPUs.", "r²SCAN relaxation in a fixed cell for the elastic constants (8 atoms, 432 k-points, 4 steps): 3 s on one H100 GPU.", "r²SCAN relaxation in a fixed cell for the elastic constants (8 atoms, 432 k-points, 4 steps): 12 s on 4 vCPUs (AMD EPYC 9R45).", "Together these used 4.8 vCPU-minutes and 3 s of an H100."]}}